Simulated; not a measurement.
{"formula": "NaMn5Br12", "space_group": "C2/m", "property": "effective masses", "method": {"name": "r²SCAN+U+rVV10 without spin–orbit coupling or phonons, as the bare bands' conductivity masses, averaged over each edge's carriers at 300 K", "program": "The DFT code and BoltzTraP2 26.3.1"}, "notes": ["The layers lie in the ab plane.", "A carrier's mass is the harmonic mean over directions.", "The distance to the next band is the least at one k-point, among the states within 0.1 eV of the edge.", "The masses are averaged over magnetic domains.", "The moments are held in their order, which a real crystal may have lost at 300 K. Another order, even of nearly the same energy, can halve or double a heavy mass.", "Values are capped at 50 mₑ. A heavier mass is only rough, and the interpolation's noise can make it far too light.", "The calculated cell is nearly 6 copies of a smaller one. That folds the bands, so the next band can be the same one, brought from another wavevector.", "These masses can depend strongly on the U, and with the same U two codes differed by a quarter in one of our tests. Real carriers in such a crystal may hop as small polarons, which are left out.", "The remaining notes are on the crystal's structure and ground state.", "In our tests on five chlorides and bromides, the gap in r²SCAN with a U was up to 1.5 eV too narrow.", "r²SCAN+U+rVV10 can choose the wrong magnetic order, or give one to a crystal that really has none."], "caution": "Some of these results are doubtful; see the notes after them.", "values": {"electron_mass_mₑ": 33, "electron_masses_by_direction_mₑ": {"along b": 24, "at 3° from [101]": 32, "at 29° from the normal to the bc plane": "over 50"}, "electron_mass_within_layers_mₑ": 31, "electron_density_of_states_mass_mₑ": 10, "effective_density_of_conduction_states_at_300_K_per_cm3": 7.9e+20, "distance_to_the_next_conduction_band_of_its_spin_eV": 3.43, "hole_mass_mₑ": 26, "hole_masses_by_direction_mₑ": {"along [101]": 16, "along b": 36, "at 24° from the normal to the bc plane": 40}, "hole_mass_within_layers_mₑ": 31, "hole_density_of_states_mass_mₑ": 11, "effective_density_of_valence_states_at_300_K_per_cm3": 9.2e+20, "distance_to_the_next_valence_band_of_its_spin_eV": 0.08}, "structure": {"cell": {"a": 6.677, "b": 11.695, "c": 12.656, "beta": 80.54}, "sites": [["Na", "2a", 0, 0, 0], ["Mn", "2d", 0, 0.5, 0.5], ["Mn", "4g", 0, 0.3353, 0], ["Mn", "4h", 0, 0.1662, 0.5], ["Br", "4i", 0.1283, 0, 0.6221], ["Br", "4i", 0.3196, 0, 0.1243], ["Br", "8j", 0.1292, 0.3334, 0.6204], ["Br", "8j", 0.2262, 0.18, 0.8781]], "relaxed_in": "r²SCAN+U+rVV10 (U = 1.7 eV on Mn)", "starting_structure": "a calculated one from the Alexandria database"}, "ground_state": {"method": "r²SCAN+U+rVV10", "program": "dft", "energy_above_hull_meV_per_atom": 23, "magnetic_order": "antiferromagnetic", "kind_of_order_is_decided_in_this_method": false}, "notes_on_the_results": {"notes": ["Electrons: 23.9 mₑ along b, 32.2 at 3° from [101] and 55 at 29° from the normal to the bc plane, with a harmonic mean of 32.9. Within the layers the mass runs from 23.9 mₑ along b to 43.1 along a, with a harmonic mean of 30.8. Their density-of-states mass, with all bands and valleys, is 9.98 mₑ. At the edge's own wavevector, the next band of its spin lies 3.46 eV higher. Among the states within 0.1 eV of the edge, that vertical distance falls to about 3.43 eV.", "The gap of these bands, 0.20 eV, is well under HSE06's, 0.53, so their edges may be other states than the real ones, or have other shapes.", "The real crystal may be a metal, without these band edges.", "The remaining notes are on the crystal's structure and ground state.", "The magnetic order is undecided, since the lowest states are too close to rank with confidence.", "The gap depends on the order: in r²SCAN+U+rVV10 and on the same k-points, another state, with a net moment of 24.0 μB per formula unit, has no gap.", "In its magnetic order, a distortion strains the crystal by up to 1.2% and shifts atoms by up to 0.06 Å, which is averaged out in the structure that is given."], "on_the_method": {"known_error": "We have no test on magnets or on bands as narrow as its electrons' and holes', whose masses depend strongly on the functional and the U, and whose real carriers often hop as small polarons."}}, "run_times": {"this_property": ["r²SCAN+U+rVV10 single point with band energies, 8 runs (36 atoms, 128 k-points, spin-polarised): from 2.1 min (bands at 28 k-points) to 10 min (bands at 160 k-points) on 16 vCPUs, summing to 42 min.", "BoltzTraP2, band interpolation and Boltzmann transport (36 atoms, 18 bands, 208 irreducible k-points): 6 s on 4 vCPUs (AMD EPYC).", "Together these used 11 vCPU-hours."]}}